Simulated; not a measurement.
{"formula": "Cu3PSe3S", "space_group": "Cm", "property": "infrared spectrum", "method": {"name": "r²SCAN, from the harmonic vibrations at Γ and the Born charges", "program": "dft", "known_error": "In our tests of r²SCAN on 200 measured infrared and Raman lines of 41 crystals, half of the frequencies were within 1.6% and nine in ten within 7%, soft ones worst, but no intensity was compared with a measurement."}, "notes": ["By symmetry, the optical modes are 12A′ + 9A″, seen in both Raman and infrared spectra.", "The lines are at their harmonic, transverse frequencies. Stability away from Γ wasn't calculated. Only some are described one by one, mostly the strongest. Intensities are areas, averaged over directions and for a mole of the formula as it's written. A relative one has the largest as 100. Brackets give the direction of the field that is absorbed. Only the main shares of the kinetic energy are given. A line with no motion named may still stretch bonds.", "The remaining notes are on the crystal's structure and ground state.", "r²SCAN puts Cu's and Ag's filled d levels too high, so such a compound's gap is typically 0.6 to 1.1 eV too narrow, and can close."], "values": {"infrared_active_lines": 21, "strongest_line_cm-1": 408, "its_intensity_km_per_mol": 433, "total_intensity_km_per_mol": 1225, "highest_polar_longitudinal_frequency_cm-1": 422, "lines": [{"frequency_cm-1": 57, "symmetry": "A″ (∥ b)", "relative_intensity": 0, "raman_active": true, "kinetic_energy": "Cu 66%, Se 32%"}, {"frequency_cm-1": 107, "symmetry": "A′ (⊥ b)", "relative_intensity": 2, "raman_active": true, "kinetic_energy": "Cu 72%"}, {"frequency_cm-1": 146, "symmetry": "A″ (∥ b)", "relative_intensity": 7, "raman_active": true, "kinetic_energy": "Cu 72%, Se 26%"}, {"frequency_cm-1": 147, "symmetry": "A′ (⊥ b)", "relative_intensity": 8, "raman_active": true, "kinetic_energy": "Cu 65%, Se 32%"}, {"frequency_cm-1": 166, "symmetry": "A′ (⊥ b)", "relative_intensity": 7, "raman_active": true, "kinetic_energy": "Cu 55%, Se 41%"}, {"frequency_cm-1": 193, "symmetry": "A″ (∥ b)", "relative_intensity": 3, "raman_active": true, "kinetic_energy": "Se 75%, Cu 24%"}, {"frequency_cm-1": 194, "symmetry": "A′ (⊥ b)", "relative_intensity": 4, "raman_active": true, "kinetic_energy": "Se 69%, Cu 31%"}, {"frequency_cm-1": 351, "symmetry": "A″ (∥ b)", "relative_intensity": 68, "raman_active": true, "kinetic_energy": "P 84%"}, {"frequency_cm-1": 357, "symmetry": "A′ (⊥ b)", "relative_intensity": 74, "raman_active": true, "kinetic_energy": "P 80%"}, {"frequency_cm-1": 408, "symmetry": "A′ (⊥ b)", "relative_intensity": 100, "raman_active": true, "kinetic_energy": "P 61%, S 37%", "motion": "stretches P–S"}], "all_absorbing_lines_cm-1": [57, 60, 75, 103, 104, 107, 146, 147, 166, 184, 190, 192, 193, 194, 212, 238, 277, 299, 351, 357, 408], "their_relative_intensities": [0, 0, 0, 2, 1, 2, 7, 8, 7, 1, 0, 1, 3, 4, 2, 0, 1, 1, 68, 74, 100]}, "structure": {"cell": {"a": 7.631, "b": 7.695, "c": 6.525, "beta": 125.22}, "sites": [["Cu", "2a", 0, 0, 0], ["Cu", "4b", 0.0212, 0.2647, 0.5258], ["P", "2a", 0.5214, 0, 0.0083], ["Se", "2a", 0.1549, 0, 0.7592], ["Se", "4b", 0.1386, 0.2603, 0.2569], ["S", "2a", 0.6314, 0, 0.7751]], "relaxed_in": "r²SCAN", "starting_structure": "a calculated one from the Open Quantum Materials Database"}, "ground_state": {"method": "r²SCAN", "program": "dft", "energy_above_hull_meV_per_atom": 11, "magnetic_order": "none"}, "notes_on_the_results": {"notes": ["The Born charges, as means over directions and each element's atoms, are 0.83 for Cu, 2.63 for P, −1.21 for Se and −1.47 for S.", "The remaining notes are on the crystal's structure and ground state.", "The crystal lies 11 meV per atom above another structure of this formula, one from our own calculations in space group Pmn2_1."]}, "run_times": {"this_property": ["r²SCAN DFPT Γ-point phonons, permittivity and Born charges with their ground state (8 atoms, 245 k-points, 2,400-point k-mesh for the field's response in a reduced basis): 26 min on 16 vCPUs (AMD EPYC)."]}}